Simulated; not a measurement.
{"what": "The passage of one In atom through monolayer h-BN with a single N vacancy.", "series": ["Metals through monolayer h-BN with a single N vacancy (the metal changes)", "In through openings in monolayer h-BN (the opening changes)"], "method": "Plane-wave PAW DFT in our DFT code, with a smooth cutoff about 510 eV, Gaussian smearing of 0.01 eV, a dipole correction and a search for lower electronic states at each minimum and top. Structures, and every value that names no other method, are from r²SCAN+rVV10 on Γ alone, at its own lattice constant. The values of HSE06+rVV10, rev-vdW-DF2, RPBE are single points at those structures, and not their own minima or saddles. HSE06's rVV10 has our DFT code's own fitted damping. RPBE has no dispersion. The periodic cell is neutral, with one guest, and the sheet free-standing, with no substrate, metal film or field. Energies are static, with no zero-point or thermal terms, and with collinear spin and no spin–orbit coupling.", "search": "The learned potential PET-MAD-S 1.6 proposed the structures: it dropped the atom on up to ten spots of each face (or of one, where they're alike) and put it at 16 random places in the sheet, all within 2.3 Å of the defect's middle, and relaxed 14 ways through, of which 1 had its minima relaxed in DFT. The minima and tops given here were then relaxed in r²SCAN+rVV10, with every atom free and the cell fixed, the tops by a climbing elastic band. The atom was also dropped into the widest channel in r²SCAN+rVV10 itself. The path is the lowest over all those hops, which may be joined through copies by symmetry. Hops that looked far lower than the highest weren't climbed. No path was tried on which the atom stays behind in place of one of the sheet's, so a lower route may exist.", "lab_check": "The barriers are unchecked, as we found no measured one for a metal's passage through a known opening. Against related measurements, mostly on supported sheets or bulk crystals, r²SCAN+rVV10 missed two of our marks. Taking a top under the free atom's energy plus 0.3 eV as passable, it gave 4 of 5 reported outcomes (3 of them inferred with DFT's help), but not the only one that was blocked, Au at bilayer silica. For K on graphene it gave a binding 46% (0.46 eV) stronger, and a height just over 7% lower, than those on graphite, against marks of 25% and 7%. It met our marks on 6 bond lengths in graphene's holes (1.2% off on average; 4 are EXAFS fits of N-doped carbon powders) and on adatoms' sites and magnetism (5 of 6 right, but not Co's site).", "known_errors": "The search can miss a lower path or minimum. A second one, with other random starts and twice the effort, moved 5 of 58 random cases' barriers by over 0.1 eV: one down by 0.4 eV (53%), and four up by 8 to 14%. Another learned potential led DFT to a barrier over 0.1 eV lower in 2 of 27 (by 4 to 5%), and to such a deeper minimum in 1 of 28 (by 7% of its binding). Cells about twice as large moved 10 barriers by 0.05 eV on average (1.5% of their mean, but 45% of the smallest), and their binding energies by up to 7%, though the cases that depend most on the k-mesh weren't among them. In 4 cases VASP, on the same structures, differed by up to 0.02 eV in the barrier (at most 8%) and up to 0.13 eV in the binding energy (29% of that one).", "definitions": "A minimum counts if the guest has pulled none of the sheet's atoms from its place and lies within 3.1 Å of the defect's axis, or else only where no other was found. A landing is the lowest such one that an atom dropped from that side relaxed into, which can lie within the sheet, or at which the proposed paths stopped at over 0.5 Å from the middle on that side, if the way from there has the same top. A barrier is the path's top over that landing, so it leaves out the energy to get away again afterwards. The binding energy is the free atom's and the empty sheet's, less that of the deepest minimum that counts, which needn't lie on the path. A height is over the sheet's middle plane, as that lies about the atom. The solid metal is tetragonal In.", "empty_sheet": {"cell": "B36N35", "unstrained_lattice_constant_A": 2.499, "faces_are_alike": false, "widest_straight_channel_radius_to_the_nuclei_A": 1.39, "buckling_A": 0.49, "cell_moment_muB": {"r²SCAN+rVV10": 1.0, "HSE06+rVV10": 1.0, "rev-vdW-DF2": 1.0, "RPBE": 1.0}, "highest_filled_and_lowest_empty_level_from_the_upper_vacuum_eV": {"r²SCAN+rVV10": [-3.67, -2.22], "HSE06+rVV10": [-3.92, -2.13]}, "about": "This is the lowest form that was found from starts near the plain cut. One whose atoms have hopped to other sites could be lower.", "largest_move_as_the_opening_relaxed_A": 0.35}, "free_atom_moment_muB": {"r²SCAN+rVV10": 1.0, "HSE06+rVV10": 1.0, "rev-vdW-DF2": 1.0, "RPBE": 1.0}, "energies": {"barrier_from_above_eV": {"r²SCAN+rVV10": 5.03, "HSE06+rVV10": 5.16, "rev-vdW-DF2": 5.27, "RPBE": 5.47}, "barrier_from_below_eV": {"r²SCAN+rVV10": 5.03, "HSE06+rVV10": 5.16, "rev-vdW-DF2": 5.27, "RPBE": 5.47}, "binding_energy_eV": {"r²SCAN+rVV10": 1.76, "HSE06+rVV10": 1.84, "rev-vdW-DF2": 1.84, "RPBE": 1.41}, "top_over_the_free_atom_eV": {"r²SCAN+rVV10": 3.27, "HSE06+rVV10": 3.32, "rev-vdW-DF2": 3.43, "RPBE": 4.06}, "deepest_minimum_over_the_solid_metal_eV": {"r²SCAN+rVV10": 0.89}, "top_over_the_solid_metal_eV": {"r²SCAN+rVV10": 5.91}, "deepest_minimum_over_an_adatom_on_the_perfect_sheet_eV": {"r²SCAN+rVV10": -1.44, "HSE06+rVV10": -1.54, "rev-vdW-DF2": -1.55, "RPBE": -1.51}, "top_over_an_adatom_on_the_perfect_sheet_eV": {"r²SCAN+rVV10": 3.59, "HSE06+rVV10": 3.62, "rev-vdW-DF2": 3.72, "RPBE": 3.96}}, "agreement": {"barrier_from_above": "The 4 functionals span 0.44 eV (9% of r²SCAN+rVV10's value), and agree on the sign.", "binding_energy": "The 4 functionals span 0.43 eV (24% of r²SCAN+rVV10's value), and agree on the sign.", "top_over_the_free_atom": "The 4 functionals span 0.79 eV (24% of r²SCAN+rVV10's value), and agree on the sign."}, "rates": {"about": "log₁₀ of the passages a second of an atom at the upper landing, by Arrhenius's law with an assumed, and not calculated, attempt frequency of 10¹³ per second. It leaves out getting away on the far side, and the atom's leaving by easier ways.", "at_100_C": {"r²SCAN+rVV10": -54.9, "HSE06+rVV10": -56.7, "rev-vdW-DF2": -58.2, "RPBE": -60.9, "spread_in_decades": 5.9}, "at_400_C": {"r²SCAN+rVV10": -24.7, "HSE06+rVV10": -25.6, "rev-vdW-DF2": -26.5, "RPBE": -28.0, "spread_in_decades": 3.3}}, "landing_from_above": {"height_A": 2.53, "nearest_neighbours_A": {"B": [2.5]}, "guest_hirshfeld_moment_muB": 0.0, "guest_bader_charge_e": 0.37, "largest_move_of_a_sheet_atom_A": 0.6, "cell_moment_muB": {"r²SCAN+rVV10": 0.0, "HSE06+rVV10": 0.0, "rev-vdW-DF2": 0.0, "RPBE": 0.0}, "highest_filled_and_lowest_empty_level_from_the_upper_vacuum_eV": {"r²SCAN+rVV10": [-4.1, -2.63], "HSE06+rVV10": [-4.37, -2.46]}}, "landing_from_below": {"height_A": -2.54, "nearest_neighbours_A": {"B": [2.5]}, "guest_hirshfeld_moment_muB": 0.0, "guest_bader_charge_e": 0.37, "largest_move_of_a_sheet_atom_A": 0.84, "cell_moment_muB": {"r²SCAN+rVV10": 0.0, "HSE06+rVV10": 0.0, "rev-vdW-DF2": 0.0, "RPBE": 0.0}, "highest_filled_and_lowest_empty_level_from_the_upper_vacuum_eV": {"r²SCAN+rVV10": [-4.08, -2.61], "HSE06+rVV10": [-4.36, -2.45]}}, "top_of_the_path": {"height_A": -0.26, "nearest_neighbours_A": {"N": [2.04], "B": [2.13, 2.14, 2.45]}, "guest_hirshfeld_moment_muB": 0.0, "guest_bader_charge_e": 0.92, "sheet_bonds_opened": ["B–N from 1.44 to 3.03 Å"], "largest_move_of_a_sheet_atom_A": 2.48, "cell_moment_muB": {"r²SCAN+rVV10": 0.0, "HSE06+rVV10": 0.0, "rev-vdW-DF2": 0.0, "RPBE": 0.0}, "highest_filled_and_lowest_empty_level_from_the_upper_vacuum_eV": {"r²SCAN+rVV10": [-4.11, -2.47], "HSE06+rVV10": [-4.45, -2.27]}, "energy_of_bending_the_sheet_alone_eV": 7.68}, "path": {"about": "From above to below, in r²SCAN+rVV10. Energies count from the landing from above, and the images' include the smearing's entropy.", "steps": [{"minimum_eV": 0.0, "height_A": 2.53, "nearest_neighbours_A": {"B": [2.5]}}, {"hop": "climbed", "top_eV": 5.03, "images_height_A": [2.53, 2.48, 2.57, 2.28, 1.14, -0.26, -1.97, -2.44, -2.54], "images_eV": [0.0, 0.03, 0.01, 2.75, 4.38, 5.03, 3.25, 0.33, 0.0], "images_cell_moment_muB": [0, 0, 0, 0, 0, 0, 0, 0, 0]}, {"minimum_eV": 0.0, "height_A": -2.54, "nearest_neighbours_A": {"B": [2.5]}}], "crosses_this_far_from_the_axis_A": 0.6}, "structures": {"about": "Cartesian positions in Å, from r²SCAN+rVV10, of the guest and of 24 of the sheet's atoms about its way.", "cell": [[14.996, 0.0, 0.0], [-7.498, 12.987, 0.0], [0.0, 0.0, 14.0]], "empty": ["B -1.09 0.70 0.12", "B -2.47 2.87 -0.01", "N -1.21 2.15 -0.03", "B 1.24 -3.60 -0.13", "B 0.00 -1.43 -0.35", "N 1.23 -2.14 -0.17", "B 1.09 0.70 0.12", "N 2.39 0.00 0.14", "B 0.00 2.91 -0.05", "N 1.21 2.15 -0.03", "N 0.00 4.34 -0.08", "B 2.47 -1.44 0.01", "N 3.73 -2.16 0.04", "B 3.68 0.71 0.12", "B 2.47 2.87 -0.01", "N 3.72 2.15 0.07", "N -3.73 -2.16 0.03", "B -3.68 0.71 0.12", "N -2.39 0.00 0.14", "N -3.72 2.15 0.07", "B -1.24 -3.60 -0.13", "N 0.00 -4.33 -0.15", "B -2.47 -1.44 0.00", "N -1.23 -2.14 -0.17"], "landing_from_above": ["In 0.17 -0.02 2.58", "B -1.29 0.74 0.69", "B -2.51 2.88 0.21", "N -1.26 2.16 0.32", "B 1.26 -3.58 -0.01", "B 0.11 -1.27 -0.20", "N 1.27 -2.13 -0.01", "B 1.16 0.53 -0.21", "N 2.48 -0.03 -0.01", "B -0.03 2.84 0.03", "N 1.17 2.04 -0.16", "N -0.01 4.29 -0.04", "B 2.54 -1.47 0.03", "N 3.78 -2.18 0.06", "B 3.73 0.70 -0.02", "B 2.44 2.81 -0.15", "N 3.72 2.14 -0.11", "N -3.72 -2.14 -0.03", "B -3.75 0.73 0.21", "N -2.50 0.01 0.33", "N -3.76 2.17 0.24", "B -1.21 -3.52 -0.15", "N 0.01 -4.29 -0.10", "B -2.47 -1.39 0.04", "N -1.18 -2.03 -0.16"], "landing_from_below": ["In -0.14 -0.09 -2.58", "B -1.16 0.53 0.21", "B -2.44 2.81 0.15", "N -1.17 2.04 0.16", "B 1.21 -3.52 0.15", "B -0.11 -1.27 0.21", "N 1.18 -2.03 0.16", "B 1.28 0.74 -0.70", "N 2.50 0.01 -0.34", "B 0.03 2.84 -0.03", "N 1.26 2.16 -0.33", "N 0.01 4.29 0.04", "B 2.47 -1.39 -0.05", "N 3.72 -2.14 0.02", "B 3.75 0.73 -0.23", "B 2.51 2.88 -0.22", "N 3.76 2.17 -0.25", "N -3.78 -2.18 -0.05", "B -3.73 0.70 0.02", "N -2.48 -0.03 0.01", "N -3.72 2.14 0.10", "B -1.26 -3.59 0.03", "N -0.01 -4.29 0.12", "B -2.54 -1.47 -0.02", "N -1.27 -2.13 0.02"], "top_of_the_path": ["In 0.09 -0.62 0.01", "B -1.36 0.78 0.70", "B -2.50 2.90 0.25", "N -1.24 2.16 0.32", "B 1.28 -3.55 -0.05", "B -0.50 -1.85 2.04", "N 1.37 -2.17 -0.32", "B 1.38 0.80 -0.94", "N 2.59 0.02 -0.80", "B 0.01 2.84 -0.10", "N 1.26 2.18 -0.52", "N 0.01 4.29 -0.08", "B 2.58 -1.46 -0.59", "N 3.82 -2.17 -0.50", "B 3.82 0.74 -0.57", "B 2.52 2.90 -0.40", "N 3.78 2.19 -0.47", "N -3.80 -2.17 0.42", "B -3.81 0.74 0.42", "N -2.59 0.01 0.73", "N -3.76 2.18 0.30", "B -1.28 -3.65 0.49", "N 0.01 -4.27 0.23", "B -2.62 -1.46 0.76", "N -1.42 -2.28 1.04"]}, "run_times": ["relaxation with r²SCAN+rVV10 in our DFT code (2 atoms): 4 s on 8 vCPUs (AMD EPYC).", "starting structures, relaxed by the learned potential PET-MAD-S 1.6 (71 atoms): 65 s on 4 vCPUs (AMD EPYC).", "r²SCAN+rVV10 relaxations in our DFT code, with searches for lower electronic states, 19 runs (71 to 72 atoms): 63 to 431 s each on 16 vCPUs (AMD EPYC, Intel Xeon).", "a search for resting places and paths, by the learned potential PET-MAD-S 1.6 (72 atoms): 1,589 s on 8 vCPUs (AMD EPYC).", "r²SCAN+rVV10 climbing elastic band in our DFT code, with a search for lower electronic states at its top (72 atoms): 607 s on 16 vCPUs (Intel Xeon).", "single points in our DFT code, with searches for lower electronic states, by r²SCAN+rVV10, rev-vdW-DF2, RPBE, 5 runs (1 to 72 atoms): 79 to 274 s each on 16 vCPUs (AMD EPYC).", "HSE06+rVV10 single point in our DFT code, started from r²SCAN+rVV10's, with searches for lower electronic states, 5 runs (1 to 72 atoms): 19 to 37 s each on one H200.", "single points in our DFT code, with searches for lower electronic states, by r²SCAN+rVV10 (71 atoms): 145 s on 16 vCPUs (AMD EPYC).", "r²SCAN+rVV10 relaxation of the solid metal in our DFT code (1 atoms): 18 s on 8 vCPUs (AMD EPYC)."]}